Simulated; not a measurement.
{"formula": "La6P2Te3S", "space_group": "C2/m", "property": "surface energy and work function", "of": {"face": "(0 0 1)", "termination": "half a plane of S, with La at 0.89 Å beneath it as cut"}, "method": {"name": "r²SCAN+rVV10 on a slab", "program": "dft", "known_error": "In our r²SCAN tests, work functions were 0.2 eV too low on average and up to 0.7 (37 faces of 16 crystals), and five elements' mean surface energies within 21% of measurement; compounds' are untested."}, "notes": ["The surface stress is rough: in our test on one face of a metal, it went from 0.8 to 1.9 N/m with the mesh and the thickness.", "The cut leaves half of one plane on each side, and a face that ends in a whole plane can have very different values.", "The slab is bare and stoichiometric. A learned potential (PET-OMat) chose its cut and starting positions, from which r²SCAN+rVV10 relaxed it. A reconstruction may have been missed, and no other thickness was tried.", "The values leave out spin–orbit coupling."], "structure": {"cell": {"a": 19.37, "b": 4.34, "c": 8.921, "beta": 105.58}, "sites": [["La", "4i", 0.1597, 0, 0.6036], ["La", "4i", 0.1744, 0, 0.0643], ["La", "4i", 0.4916, 0, 0.268], ["P", "4i", 0.3337, 0, 0.1677], ["Te", "2a", 0, 0, 0], ["Te", "4i", 0.3336, 0, 0.6662], ["S", "2c", 0, 0, 0.5]], "relaxed_in": "r²SCAN+rVV10", "starting_structure": "a calculated one from the Alexandria database", "slab": {"atoms": 48, "thickness_A": 17.2, "surface_cell": {"a": 4.34, "b": 19.37, "gamma": 90.0}}}, "values": {"surface_energy_J_per_m2": 1.09, "work_function_eV": 3.29, "tensile_surface_stress_averaged_over_directions_N_per_m": 0.4, "outer_atoms_move_out_from_slab_middle_A": {"S": -0.25}}, "ground_state": {"method": "r²SCAN+rVV10", "program": "dft", "energy_above_hull_meV_per_atom": 1, "magnetic_order": "none"}, "notes_on_the_results": {"notes": ["The cut breaks 9.5 La–Te (3.27 Å) and 7.1 La–S (2.97 to 2.98 Å) bonds per nm², for the two new faces together.", "Another cut of this face gives 1.1 J/m², as the mean of its two sides."]}, "run_times": {"this_property": ["The learned potential PET-OMat, first guess at the structure, which DFT may not use (12 atoms): 7 s on 4 vCPUs (Intel Xeon).", "The learned potential PET-OMat, screening and relaxations of candidate slabs, 3 runs (at most 112 atoms): from 30 s (1 face) to 4.4 min (16 faces) on 16 vCPUs, summing to 5.6 min.", "r²SCAN+rVV10 relaxation in a fixed cell, 5 runs (cell with vacuum): from 45 s (24 atoms, 45 k-points, 4 steps) to 2.4 min (24 atoms, 36 k-points, 4 steps) on 16 vCPUs, summing to 7.7 min.", "r²SCAN+rVV10 single point, 9 runs: from 69 s (12 atoms, 624 k-points) to 3.0 min (48 atoms, 39 k-points, cell with vacuum) on 16 vCPUs, summing to 15 min.", "Together these used 7.6 vCPU-hours.", "These runs were for 5 cuts of its faces together."]}}